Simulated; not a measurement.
{"formula": "C2H3CuN4", "space_group": "P2_1/c", "property": "Bader charges", "method": {"name": "r²SCAN+rVV10, with Bader's analysis of the density", "program": "our DFT code", "known_error": "In our tests on over 100 crystals, our DFT code's and VASP's mean charges of an element differed by 0.01 e in the median, and by about 0.3 e at most, in perchlorates, where our DFT code's match a calculation with all the electrons."}, "notes": ["Sites are numbered by element in the order of the structure's list, and are given only where an element's atoms differ by 0.05 e or more.", "A Bader charge is not an oxidation state: in a salt it's usually smaller, and in an alloy it also counts how the atoms share the space.", "Our own script averages the atoms' charges, and gives any maximum of the density on a bond between two like atoms of a non-metal or metalloid to those atoms.", "The remaining notes are on the crystal's structure and ground state.", "The gap in r²SCAN+rVV10 is typically 20 to 30% too narrow, by our tests."], "values": {"mean_charges_e": {"Cu": 0.67, "C": 1.31, "N": -1.06, "H": 0.32}, "charges_of_unlike_sites_e": {"C1": 1.58, "C2": 1.03, "C3": 1.05, "C4": 1.57, "N1": -1.21, "N2": -1.32, "N3": -0.85, "N4": -0.88, "N5": -0.86, "N6": -0.86, "N7": -1.31, "N8": -1.23, "H1": 0.42, "H2": 0.42, "H3": 0.12, "H4": 0.13, "H5": 0.43, "H6": 0.43}, "mean_basin_volumes_Å3": {"Cu": 14.8, "C": 6.7, "N": 12.8, "H": 4.1}}, "structure": {"cell": {"a": 8.082, "b": 10.222, "c": 10.409, "beta": 120.83}, "sites": [["Cu", "4e", 0.1552, 0.1155, 0.1604], ["Cu", "4e", 0.295, 0.6176, 0.4881], ["C", "4e", 0.1158, 0.2435, 0.3994], ["C", "4e", 0.2256, 0.1255, 0.804], ["C", "4e", 0.2728, 0.6157, 0.8669], ["C", "4e", 0.3637, 0.7462, 0.2648], ["N", "4e", 0.0478, 0.132, 0.4298], ["N", "4e", 0.1563, 0.2484, 0.7887], ["N", "4e", 0.1555, 0.1466, 0.9779], ["N", "4e", 0.2278, 0.0605, 0.9151], ["N", "4e", 0.2611, 0.5553, 0.7507], ["N", "4e", 0.3213, 0.6455, 0.683], ["N", "4e", 0.334, 0.7414, 0.8809], ["N", "4e", 0.4166, 0.631, 0.2287], ["H", "4e", 0.0214, 0.6514, 0.0141], ["H", "4e", 0.0369, 0.5789, 0.1639], ["H", "4e", 0.2378, 0.5682, 0.9427], ["H", "4e", 0.273, 0.0844, 0.7327], ["H", "4e", 0.4801, 0.6437, 0.1671], ["H", "4e", 0.5002, 0.5741, 0.3194]], "relaxed_in": "r²SCAN+rVV10", "starting_structure": "a measured one from the Crystallography Open Database"}, "ground_state": {"method": "r²SCAN+rVV10", "program": "our DFT code", "energy_above_hull_meV_per_atom": 148, "magnetic_order": "none"}, "notes_on_the_results": {"notes": ["The remaining notes are on the crystal's structure and ground state.", "Its volume ends 9% smaller than in the measured structure from which it began. The calculation leaves out thermal and zero-point expansion."]}, "run_times": {"this_property": ["Our DFT code, r²SCAN+rVV10 single point with Bader charges (80 atoms, 60 k-points): 1.9 min on 16 vCPUs (Intel Xeon)."]}}